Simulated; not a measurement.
{"formula": "SrBiMnSbO6", "space_group": "Pc", "property": "refractive index and optical absorption", "method": {"name": "r²SCAN+U by independent particles, moved to HSE06's gap, without excitons, local fields, phonons or spin–orbit coupling", "program": "dft", "known_error": "We have no test on magnets, and in our tests on 54 other crystals with direct gaps over 1.2 eV, it missed the refractive index measured below the gap by 3% on average."}, "notes": ["In a magnet one shift for all transitions is crude, and those within an ion's own shell, which colour many such crystals, are missing. If p, d or f levels of Bi and Sb form a band edge, spin–orbit coupling mixes them, which can brighten a weak or forbidden transition, though not one that parity forbids.", "Spin–orbit coupling, which is left out, narrows the band gap by an estimated 0.48 eV, and may move the onsets by as much.", "The onsets share the error of HSE06's gap. In our tests on 44 magnetic insulators of 3d metals, HSE06 missed the measured gap, mostly an edge of absorption, by 0.7 eV on average, and was usually too wide.", "The remaining notes are on the crystal's structure and ground state.", "In our tests on oxides, the gap in r²SCAN with a U missed measured ones by 0.5 eV on average, and was about as often too wide as too narrow.", "With spin–orbit coupling a gap in r²SCAN+U is usually too narrow, so it needn't be nearer the real one than the gap without.", "r²SCAN+U can choose the wrong magnetic order, or give one to a crystal that really has none."], "caution": "The crystal's structure or ground state is in some doubt; see the notes after the results.", "structure": {"cell": {"a": 5.585, "b": 5.885, "c": 9.855, "beta": 124.45}, "sites": [["Sr", "2a", 0, 0.2069, 0], ["Bi", "2a", 0.4613, 0.3145, 0.4733], ["Mn", "2a", 0.2394, 0.2383, 0.7476], ["Sb", "2a", 0.7422, 0.2444, 0.2555], ["O", "2a", 0.0011, 0.4873, 0.8103], ["O", "2a", 0.0785, 0.0601, 0.2973], ["O", "2a", 0.4236, 0.43, 0.241], ["O", "2a", 0.5119, 0.0336, 0.7103], ["O", "2a", 0.5696, 0.2939, 0.0176], ["O", "2a", 0.8862, 0.2189, 0.4946]], "relaxed_in": "r²SCAN+U (U = 1.7 eV on Mn)", "starting_structure": "a calculated one from the Alexandria database"}, "values": {"refractive_index_at_long_wavelengths": 2.12, "electronic_permittivity": 4.49, "refractive_index_at_589_nm": 2.19, "refractive_index_at_589_nm_by_polarisation": {"at 17° from c": 2.16, "along b": 2.18, "at 17° from a": 2.21}, "birefringence_at_long_wavelengths": 0.043, "birefringence_at_589_nm": 0.048, "abbe_number": 23, "onset_of_direct_absorption_at_1_per_μm_eV": 3.9, "onset_above_band_gap_eV": 0.19, "onset_of_direct_absorption_at_10_per_μm_eV": 4.18, "direct_absorption_at_589_nm_per_μm": 0, "efficiency_of_an_ideal_solar_cell_0.5_μm_thick_by_direct_absorption_percent": 0.1}, "ground_state": {"method": "r²SCAN+U", "program": "dft", "energy_above_hull_meV_per_atom": 1, "magnetic_order": "antiferromagnetic"}, "notes_on_the_results": {"notes": ["Every transition is moved up by 0.77 eV, which makes the least direct gap 3.74 eV, as in HSE06. The band gap in HSE06 is 3.71 eV, and without phonons nothing is absorbed between the two.", "The transition across r²SCAN+U's least direct gap is weak: its Kane energy 2|p|²/m is 0.02 eV, as a mean over polarisations. The first transition at that point whose mean Kane energy is 1 eV or more lies 1.16 eV higher.", "The polarisations' onsets lie close together: their spread, from where one reaches 1 per μm to where all do, is 0.02 eV.", "Up to 11 eV, the mean ε₂, smoothed by 0.1 eV, has peaks of 3.5 at 5.2 eV, 5.4 at 7.0 eV and 4.3 at 10.5 eV.", "The remaining notes are on the crystal's structure and ground state.", "The ground state's band edges weren't searched for again with spin–orbit coupling, so its gap with that may be too wide."]}, "run_times": {"this_property": ["HSE06 single point with band energies (40 atoms, 16 k-points, bands at 3 k-points, spin-polarised): 87 s on 32 vCPUs (AMD EPYC).", "r²SCAN+U single point with independent-particle optics (40 atoms, 96 k-points, 338 bands, k·p interpolation between the k-points, spin-polarised): 5.5 min on 16 vCPUs (AMD EPYC).", "r²SCAN+U single point with independent-particle optics (40 atoms, 96 k-points, 1 k-point for the optics, 102 empty bands, spin-polarised): 2.3 min on 16 vCPUs (AMD EPYC).", "Together these used 2.9 vCPU-hours."]}}